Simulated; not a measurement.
{"formula": "Rb2BaSnTe4", "space_group": "I-42m", "property": "orbital make-up of the electronic states", "method": {"name": "r²SCAN+rVV10, with Löwdin's projections of the states", "program": "our DFT code", "known_error": "In our tests on 61 crystals, our DFT code and VASP agreed within 0.05 eV on a centre and 1 point on a share nine times in ten, but another choice of orbitals often changes a share by 10 to 60% of itself, and typically moves a centre by 0.1 eV, or by 0.3 for an early metal's d and 0.7 for a metal's p."}, "notes": ["Our DFT code projects the states on free atoms' orbitals, made orthogonal by Löwdin's method, and our own script averages over energy, so counts and shares are approximate.", "A shell's centre is the mean energy of the middle 80% of its filled states, over all its element's atoms, and its marks are the means around their 10% and 90% points. Its count includes its share of the bonds, so a formally empty shell has one too.", "Energies are from the valence-band top, and states are counted down to −17 eV. A shell may have gaps between its marks, so its centre is a mean and needn't be a level. Weight in a distant band can pull a mark far out, and the centre too.", "The shares of the highest filled and the lowest empty state are means over any states that are degenerate with them. Those within 0.3 eV can differ, since a flatter band nearby can outweigh that state.", "The rest of the states lies in shells that aren't named, such as most elements' outer s, or in no orbital, as between the atoms. Most metals' empty p shells aren't projected on, so their neighbours' counts and shares take in part of that weight.", "The empty d shell of Ba is projected on for the shares, and not for the counts.", "The d shell of Ba is wide enough to take in part of the neighbours' states, so its weight in the filled states can be too high.", "These states are calculated without spin–orbit coupling, which would split Ba 5p, Rb 4p, Sn 5p and Te 5p.", "The remaining notes are on the crystal's structure and ground state.", "The gap in r²SCAN+rVV10 is typically 20 to 30% too narrow, by our tests.", "With spin–orbit coupling a gap in r²SCAN+rVV10 is usually too narrow, so it needn't be nearer the real one than the gap without."], "values": {"filled_shells": {"Rb 4p": {"electrons_per_atom": 6.0, "centre_eV": -10.72, "lower_mark_eV": -11.0, "upper_mark_eV": -10.2}, "Ba 5p": {"electrons_per_atom": 6.0, "centre_eV": -13.05, "lower_mark_eV": -13.1, "upper_mark_eV": -12.7}, "Sn 5s": {"electrons_per_atom": 1.4, "centre_eV": -7.25, "lower_mark_eV": -11.0, "upper_mark_eV": -6.0}, "Sn 5p": {"electrons_per_atom": 2.3, "centre_eV": null, "lower_mark_eV": null, "upper_mark_eV": -1.8}, "Te 5s": {"electrons_per_atom": 1.8, "centre_eV": -9.91, "lower_mark_eV": -11.0, "upper_mark_eV": -7.5}, "Te 5p": {"electrons_per_atom": 4.9, "centre_eV": -1.19, "lower_mark_eV": -3.1, "upper_mark_eV": -0.3}}, "shares_within_0.3_eV_of_the_valence_band_top_percent": {"Te 5p": 94, "Ba 5d": 2, "Sn 5p": 1, "the rest": 3}, "shares_within_0.3_eV_of_the_conduction_band_bottom_percent": {"Te 5p": 53, "Sn 5s": 33, "Ba 5d": 7, "the rest": 6}, "shares_of_the_highest_filled_state_percent": {"Te 5p": 98, "the rest": 2}, "shares_of_the_lowest_empty_state_percent": {"Te 5p": 49, "Sn 5s": 36, "Ba 5d": 8, "the rest": 7}}, "structure": {"cell": {"a": 8.662, "c": 8.339}, "sites": [["Rb", "4c", 0, 0.5, 0], ["Ba", "2a", 0, 0, 0], ["Sn", "2b", 0, 0, 0.5], ["Te", "8i", 0.1858, 0.1858, 0.3053]], "relaxed_in": "r²SCAN+rVV10", "starting_structure": "a calculated one, made by putting other elements into a structure from the Materials Project or the Crystallography Open Database and relaxing it with the learned potential PET-OMat"}, "ground_state": {"method": "r²SCAN+rVV10", "program": "our DFT code", "energy_above_hull_meV_per_atom": 12, "magnetic_order": "none"}, "notes_on_the_results": {"notes": ["Part of Sn 5p lies far down, among the s bands, which pull its lower mark down to −9.9 eV, and can pull its centre too, which comes out at −3.66 eV, so neither is given as a value.", "The highest energy at which Rb 4p holds most of the states is −10.47 eV, with no empty range between that and the next filled states. The highest energy at which Ba 5p holds most of the states is −13.02 eV, and the next band begins 1.75 eV above that."]}, "run_times": {"this_property": ["Our DFT code, r²SCAN+rVV10 single point with density of states, 2 runs (8 atoms, 4×4×4 k-mesh, 9×9×9 k-mesh for the density of states): 30 s each on 16 vCPUs (Intel Xeon).", "Of these, the runs added for the analysis of the shells (methods run: r²SCAN+rVV10) used 8.0 vCPU-minutes.", "Of these, the runs added for the analysis of the band edges (methods run: r²SCAN+rVV10) used 8.0 vCPU-minutes.", "A calculation may also rest on runs that weren't added for it."]}}